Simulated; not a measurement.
{"formula": "ZnP2", "space_group": "P4_32_12", "property": "surface energy and band edges", "of": {"face": "(1 0 3)", "termination": "P, with Zn at 0.25 Å beneath it as cut"}, "method": {"name": "r²SCAN on a slab, with HSE06 for the band edges that are marked so", "program": "dft", "known_error": "In our tests on ten faces, ionisation energies were on average 0.4 eV off in HSE06 and 0.8 in r²SCAN, and up to 1.1 and 1.7 too low (MgO), and seven faces' affinities 0.3 and 0.4 eV off on average, and up to 0.9 and 1.2; the surface energy is untested."}, "notes": ["The band edges given are the crystal's own.", "Broken P–P bonds may be left dangling, and a face that rebonds can have a far lower energy and other band edges.", "The surface stress is rough: in our test on one face of a metal, it went from 0.8 to 1.9 N/m with the mesh and the thickness.", "The cut parts a slightly buckled plane of atoms, and a face that ends in the whole plane can have very different values.", "The cut breaks 8.3 Zn–P (2.35 to 2.40 Å) and 1.7 P–P (2.22 Å) bonds per nm², for the two new faces together.", "The slab is bare and stoichiometric. A learned potential (PET-OMat) chose its cut and starting positions, from which r²SCAN relaxed it, with its middle held. A reconstruction may have been missed.", "The remaining notes are on the crystal's structure and ground state.", "The gap in r²SCAN is typically 20 to 30% too narrow, by our tests."], "caution": "Some of these results are doubtful; see the notes after them.", "values": {"surface_energy_J_per_m2": 0.88, "ionisation_energy_eV": 5.59, "electron_affinity_eV": 3.95, "ionisation_energy_hse06_eV": 5.88, "electron_affinity_hse06_eV": 3.73, "work_function_eV": 5.1, "gap_at_face_eV": 0.0, "tensile_surface_stress_averaged_over_directions_N_per_m": 0.0, "outer_atoms_move_out_from_slab_middle_A": {"P": 0.24}}, "structure": {"cell": {"a": 5.059, "c": 18.43}, "sites": [["Zn", "8b", 0.1373, 0.3456, 0.1991], ["P", "8b", 0.0087, 0.0178, 0.374], ["P", "8b", 0.1808, 0.6967, 0.441]], "relaxed_in": "r²SCAN", "starting_structure": "a measured one from the Crystallography Open Database", "slab": {"atoms": 120, "thickness_A": 19.5, "surface_cell": {"a": 5.06, "b": 23.87, "gamma": 90.0}}}, "ground_state": {"method": "r²SCAN", "program": "dft", "energy_above_hull_meV_per_atom": 0, "magnetic_order": "none"}, "notes_on_the_results": {"notes": ["The face has states of its own at the Fermi level. Moments or a larger reconstruction could open a gap and lower the energy.", "HSE06 was run on a mesh that is coarse for a slab with no gap, so its band edges are less sure."]}, "run_times": {"this_property": ["The learned potential PET-OMat, first guess at the structure, which DFT may not use (24 atoms): 10 s on 4 vCPUs (Intel Xeon).", "The learned potential PET-OMat, screening and relaxations of candidate slabs, 4 runs: from 50 s (at most 128 atoms, 1 face) to 5.2 min (at most 128 atoms, 13 faces) on 16 vCPUs, summing to 12 min.", "r²SCAN relaxation in a fixed cell, 9 runs (cell with vacuum): from 28 s (24 atoms, 16 k-points, 3 steps) to 65 min (120 atoms, 16 k-points, 6 steps) on 16 vCPUs, summing to 2.7 h.", "r²SCAN single point, 4 runs (24 atoms): from 21 s (9 k-points, cell with vacuum) to 2.3 min (84 k-points) on 4 vCPUs (Intel Xeon), summing to 3.6 min.", "r²SCAN single point, 11 runs: from 34 s (72 atoms, 4 k-points, cell with vacuum) to 18 min (120 atoms, 33 k-points, cell with vacuum) on 16 vCPUs, summing to 53 min.", "r²SCAN single point with band energies, 4 runs (cell with vacuum): from 86 s (48 atoms, 16 k-points, bands at 24 k-points) to 27 min (120 atoms, 33 k-points, bands at 13 k-points) on 16 vCPUs (AMD EPYC), summing to 63 min.", "r²SCAN single point with band energies, 2 runs (24 atoms, bands at 1 k-point): 16 s (16 k-points) and 26 s (36 k-points) on 4 vCPUs (AMD EPYC).", "HSE06 single point with band energies (24 atoms, 36 k-points, bands at 1 k-point): 4.1 min on 16 vCPUs (AMD EPYC).", "HSE06 single point (24 atoms, 9 k-points, cell with vacuum): 97 s on 16 vCPUs (AMD EPYC).", "HSE06 single point, 3 runs (72 atoms, 4 k-points, cell with vacuum): 19 to 43 min each on 32 vCPUs, summing to 82 min.", "Together these used 123 vCPU-hours.", "These runs were for 4 cuts of its faces together."]}}